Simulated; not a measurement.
{"formula": "CdZnTe2", "space_group": "I-42d", "property": "piezoelectric response", "method": {"name": "r²SCAN+rVV10, from the Berry phases and stresses of strained cells, the Born charges and the vibrations at Γ, at 0 K, with the response to a field in r²SCAN", "program": "our DFT code", "known_error": "In our tests of r²SCAN on three crystals like wurtzite, d₃₃ was 2 to 20% from the measured one, and a soft crystal's coefficients, or those whose electrons' and atoms' parts largely cancel, can be much further off."}, "notes": ["The coefficients are the independent ones of one domain, in Voigt's notation, with x along a and y in the plane of a and b. e is for a held strain, and d for a free crystal.", "The values leave out spin–orbit coupling.", "The remaining notes are on the crystal's structure and ground state.", "Only estimates put some other structures of this formula higher, so one may still be lower. They rest partly on a stored DFT result in VASP's r²SCAN+rVV10, shifted by a fit to the scale of our DFT code's r²SCAN+rVV10, and partly on a structure that a learned potential relaxed, and DFT didn't.", "The gap in r²SCAN+rVV10 is typically 20 to 30% too narrow, by our tests.", "With spin–orbit coupling a gap in r²SCAN+rVV10 is usually too narrow, so it needn't be nearer the real one than the gap without."], "caution": "Some of these results are doubtful; see the notes after them.", "structure": {"cell": {"a": 6.321, "c": 12.481}, "sites": [["Cd", "4a", 0, 0, 0], ["Zn", "4b", 0, 0, 0.5], ["Te", "8d", 0.2745, 0.25, 0.125]], "relaxed_in": "r²SCAN+rVV10", "starting_structure": "a calculated one from the Materials Project"}, "values": {"largest_longitudinal_e_C_per_m2": 0.04, "largest_longitudinal_d_pC_per_N": 0.8, "largest_shear_d_pC_per_N": 1.6, "size_of_hydrostatic_d_pC_per_N": 0.0, "largest_longitudinal_g_mV_m_per_N": 8.7, "largest_thickness_coupling_k2_percent": 0.0, "largest_shear_thickness_coupling_k2_percent": 0.1, "largest_clamped_film_e31f_C_per_m2": 0.04, "largest_harvesting_figure_GPa": 0.0, "e_C_per_m2": {"e14": 0.04, "e36": 0.03}, "d_pC_per_N": {"d14": 1.6, "d36": 1.0}, "elastic_constants_GPa": {"C11": 63.4, "C12": 39.9, "C13": 39.7, "C33": 60.9, "C44": 25.6, "C66": 25.5}}, "ground_state": {"method": "r²SCAN+rVV10", "program": "our DFT code", "energy_above_hull_meV_per_atom": 4, "magnetic_order": "none"}, "notes_on_the_results": {"notes": ["The longitudinal e is largest in size along (x, y, z) = (0.58, 0.58, 0.58), at +0.04 C/m². Of that, −0.72 comes from the electrons with the atoms held, and +0.76 from the atoms' shifts.", "A plate's most nearly longitudinal thickness vibration has a coupling k² of under 0.1%, however the plate is cut. A shear thickness vibration's k² is up to 0.1%, with the normal along the lattice's [110].", "In a film that its substrate holds in the plane, the transverse coefficient e₃₁,f, which is the charge on its faces for a stretch in the plane, is up to 0.04 C/m² in size, with the film's normal along a. The harvesting figure e₃₁,f²/ε is under 0.1 GPa.", "In size, the largest longitudinal d is 0.8 pC/N, along (x, y, z) = (0.58, 0.58, 0.58). The largest voltage coefficient g of a plate with electrodes on its faces, which is d over the free crystal's permittivity, both along its normal, is 8.7 mV m/N, along (x, y, z) = (0.58, 0.58, 0.58). The largest shear coefficient of any cut is 1.6 pC/N in size, with the field along a, and the shear in the plane normal to the field. The crystal isn't polar, so an equal pressure on all sides gives no polarisation.", "No total e here reaches 0.1 C/m², and two programs' values can differ by 0.02 C/m², so e and the figures that follow from it are rough."]}, "run_times": {"this_property": ["Our DFT code, r²SCAN+rVV10 finite-difference Γ-point phonons with their ground state (8 atoms, 5×5×5 k-mesh): 5.6 min on 16 vCPUs (AMD EPYC).", "Our DFT code, r²SCAN DFPT permittivity and Born charges with their ground state (8 atoms, 5×5×5 k-mesh, 10×10×10 k-mesh for the field's response in a reduced basis): 6.0 min on 16 vCPUs (AMD EPYC).", "Our DFT code, r²SCAN+rVV10 single point with Berry-phase polarisation, 3 runs (8 atoms, 6×6×6 k-mesh): 48 to 60 s each on 4 vCPUs (AMD EPYC), summing to 2.8 min.", "Our DFT code, r²SCAN+rVV10 single point with Berry-phase polarisation, 2 runs (8 atoms, 6×6×6 k-mesh): 30 to 56 s each on 16 vCPUs (AMD EPYC).", "Together these used 3.7 vCPU-hours."]}}